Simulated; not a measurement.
{"formula": "KCaCu2Cl6", "space_group": "P-1", "property": "band gap", "method": {"name": "HSE06, without phonons or spin–orbit coupling", "program": "dft", "known_error": "In our tests HSE06 and r²SCAN disagreed on which magnets are half-metals, as on Co₂MnSi and Co₂FeSi, and we have no test of one spin's gap against measurement."}, "notes": ["HSE06 exaggerates a metal's splitting of the spins, and can make a half-metal of one that really has no such gap, or no moments.", "The calculation keeps the crystal's symmetry, so it could miss a gap that needs orbitals or charges to order, or atoms to pair.", "The remaining notes are on the crystal's structure and ground state.", "r²SCAN binds monovalent Cu in halides too weakly against divalent Cu and the metal, by 0.3 to 0.5 eV for each Cu atom in our tests against measurement. So it makes the real CuCl, CuBr and CuI unstable, and halides with less Cu too stable.", "Without a U, r²SCAN+rVV10 can turn an insulating oxide or halide with moments into a metal.", "r²SCAN+rVV10 can give a metal moments that are too large, or that the real one lacks, and can choose the wrong order."], "caution": "The crystal's structure or ground state is in some doubt; see the notes after the results.", "structure": {"cell": {"a": 6.593, "b": 6.922, "c": 7.647, "alpha": 91.43, "beta": 114.47, "gamma": 116.96}, "sites": [["K", "1a", 0, 0, 0], ["Ca", "1g", 0, 0.5, 0.5], ["Cu", "2i", 0.4931, 0.2305, 0.7131], ["Cl", "2i", 0.188, 0.2701, 0.7348], ["Cl", "2i", 0.1941, 0.4466, 0.2639], ["Cl", "2i", 0.4491, 0.8993, 0.7233]], "relaxed_in": "r²SCAN+rVV10", "starting_structure": "a calculated one from the Alexandria database"}, "values": {"band_gap_eV": 0.0, "gap_of_one_spin_eV": 5.71, "sizes_of_the_largest_moments_within_atomic_spheres_μB": {"Cu": 0.37}}, "ground_state": {"method": "r²SCAN+rVV10", "program": "dft", "energy_above_hull_meV_per_atom": 83, "band_gap_eV": 0.0, "magnetic_order": "ferromagnetic", "kind_of_order_is_decided_in_this_method": false}, "notes_on_the_results": {"notes": ["It is a half-metal in HSE06: the majority spin has a gap of 5.71 eV, with the Fermi level about 1.8 eV above the gap's lower edge.", "In r²SCAN+rVV10 it is a half-metal too.", "The remaining notes are on the crystal's structure and ground state.", "The magnetic order is undecided, since the lowest states are too close to rank with confidence."]}, "run_times": {"this_property": ["HSE06 single point with band energies, 2 runs (10 atoms, 60 k-points, bands at 9 k-points, spin-polarised): 84 to 94 s each on 16 vCPUs (Intel Xeon).", "PBEsol+U single point, 2 runs (10 atoms, 12 k-points, spin-polarised): 11 to 13 s each on 4 vCPUs (Intel Xeon).", "PBEsol+U search for the lowest filling of the orbitals (10 atoms, 12 k-points, spin-polarised, light settings): 2.2 min on 4 vCPUs (Intel Xeon).", "Together these used 58 vCPU-minutes."]}}